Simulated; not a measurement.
{"property": "adsorption energy", "adsorbate": "SiMe3(OH)", "adsorbate_name": "hydroxytrimethylsilane", "adsorbate_formula": "C3H10OSi", "surface": "α-cristobalite SiO₂(101) with 4.9 single silanols per nm²", "series": ["Adsorption of trimethylsilyl compounds, Me3SiX, on α-cristobalite SiO₂(101) with 4.9 single silanols per nm², changing the group X", "Adsorption of SiMe3(OH) on hydroxylated crystalline oxides, changing the oxide", "Adsorption of SiMe3(OH) on hydroxylated SiO₂, changing its form and face", "Adsorption of SiMe3(OH) on the metals, nitrides and oxides that meet in selective deposition, changing the surface"], "definition": "The energy of the slab with one adsorbate, less those of the relaxed clean slab and the free adsorbate, so that a negative one means binding. It has no zero-point, thermal or spin–orbit term.", "method": "Plane-wave PAW DFT, with a dipole correction and Gaussian smearing of 0.01 eV, extrapolated to none. r²SCAN+rVV10 relaxed the slabs at a cutoff of 570 eV with the Γ point. rev-vdW-DF2, RPBE-D3, HSE06-D3 and ωB97M-V are self-consistent single points on those structures, at 510 eV (570 for ωB97M-V). D3 is the dftd3 library's, with zero damping for RPBE and Becke–Johnson damping for HSE06. The free adsorbate is in a box, at Γ, relaxed from a conformer that the learned potential OrbMol chose. The DFT code's cutoffs are the middle of a smooth edge, and its single points have its search for lower electronic states. The slab's runs have no spin, and that with the adsorbate was tested for a magnetic state.", "slab": "The slab was cut from the bulk crystal, with two sheets of tetrahedra. Its lowest layers are held at the bulk's places, and their cut bonds are capped with H. Its top was annealed with the learned potential PET-MAD-S 1.6, and r²SCAN+rVV10 then chose among several forms. Its cell has 64 O, 32 Si and 16 H, and one adsorbate on one side, which is 0.61 per nm².", "search": "The learned potential PET-MAD with D3 and another learned potential proposed poses from 240 starts and 48 further moves. DFT took a few steps in 10 trials, and went on to relax 5. The search was for the whole molecule, and didn't look for its reactions, whose products may lie much lower. Starts were put in contact, so a barrier may lie between the gas and a structure here.", "known_errors": "Against 14 measured energies of small molecules on hydroxylated silica, r²SCAN+rVV10 failed our check. It missed them by 0.51 eV on average (95% of their mean), mostly binding too strongly, and changes between like cases by 0.30 eV (326%). The other methods' errors in the energies were 83% in rev-vdW-DF2, 78% in RPBE-D3, 101% in HSE06-D3 and 93% in ωB97M-V. All but one of those cases set a powder against the best site of a small patch of glass, which has deep hollows and strained Si. They leave out additions across a Si–O bond, by a rule made after the first results. On quartz, the one crystal, r²SCAN+rVV10's error was 5%. None of those adsorbates had Si. In 76 adsorptions of molecules on silicon and, less often, its oxide and nitride, mostly weak ones, the mean differences from our values corrected to CCSD(T) were 8% (0.05 eV) for r²SCAN+rVV10, 10% for rev-vdW-DF2, 12% for ωB97M-V, 15% for RPBE-D3 and 17% for HSE06-D3. In 70 random cases, two searches that were at least as thorough as this one differed by over 0.05 eV in five (by up to 1.2 eV, or about 50%), and in a sixth only one of them found a minimum with the molecule whole. So a lower structure is missed in a few per cent or more. In 25 cases, 1.3 to 2 times the area moved the energy by 0.02 eV on average (1%), and 0.19 at most. In 27 cases on nine crystalline faces, a slab half as thick again moved it by 0.01 eV on average (1%) and 0.08 at most, but on rutile TiO₂(110) the thickness moved it by up to 0.3 eV (12%).", "adsorption_energy_eV": {"r²SCAN+rVV10": -0.93, "rev-vdW-DF2": -0.88, "RPBE-D3": -0.81, "HSE06-D3": -0.99, "ωB97M-V": -0.89}, "agreement": "The 5 functionals agree on the sign. They span 0.18 eV, or 19% of r²SCAN+rVV10's value.", "log10_of_the_desorption_rate_per_s": {"about": "Only an estimate, which takes the binding energy for the barrier. Its prefactor of 1e16 per second is assumed, and could be off by two or three powers of ten. Each 0.1 eV of error in the energy is about another, and r²SCAN+rVV10 mostly binds too strongly, so the true rate is probably higher, and may lie outside the range. A reaction may come first.", "150 °C": {"r²SCAN+rVV10": 5, "range_over_the_functionals": [4, 6]}, "300 °C": {"r²SCAN+rVV10": 8, "range_over_the_functionals": [7, 9]}}, "in_r²SCAN+rVV10": {"geometry": {"about": "A bond here is a distance within 0.4 Å of the sum of two covalent radii, or 0.3 Å with H.", "binding": "No atom of it is within bonding distance of the surface. It donates 1 hydrogen bond and accepts 2 hydrogen bonds.", "hydrogen_bonds_ang": [{"surface O–H···O": 1.77}, {"surface O–H···O": 1.79}, {"adsorbate O–H···O": 1.8}], "height_of_its_lowest_O_over_the_outermost_O_ang": 0.95, "its_most_changed_bonds_free_and_adsorbed_ang": {"Si–O": [[1.657, 1.687]], "O–H": [[0.958, 0.979]]}, "largest_move_in_the_slab_but_for_H_ang": {"O": 0.47}, "shortest_distance_to_its_periodic_images_ang": 8.75}, "parts_of_the_energy_eV": {"straining_the_slab": 0.28, "straining_the_adsorbate": 0.03, "joining_the_two_in_those_shapes": -1.24}, "rVV10's_term_within_the_whole_eV": -0.22, "bader_charges_e": {"net_on_the_adsorbate's_atoms": 0.04, "at_its_closest_bonds_before_and_after": {"surface H (which had bonds to 1 O)": [0.62, 0.64], "adsorbate O (which had bonds to 1 H and 1 Si)": [-1.43, -1.47], "adsorbate H (which had bonds to 1 O)": [0.58, 0.64], "surface O (which had bonds to 1 H and 1 Si)": [-1.46, -1.45]}}, "dipole_of_the_free_adsorbate_debye": 1.27, "shift_of_the_vacuum_level_on_adsorption_eV": -0.36, "other_relaxed_structures": [{"binding": "No atom of it is within bonding distance of the surface. It accepts 1 hydrogen bond.", "energy_from_the_same_zero_eV": -0.74}], "structure": {"about": "In Å, from the slab's nearest atom, with z along the outward normal.", "cell_ang": [[12.857, 0.0, 0.0], [-2.052, 12.692, 0.0], [0.0, 0.0, 29.0]], "adsorbate": ["Si 0.72 -1.62 2.23", "C -0.21 -0.22 3.02", "H -0.61 -0.51 4.00", "H -1.05 0.10 2.40", "H 0.44 0.65 3.18", "C 2.20 -2.15 3.23", "H 2.76 -2.93 2.71", "H 1.90 -2.54 4.20", "H 2.88 -1.31 3.40", "C -0.39 -3.06 1.85", "H -0.77 -3.53 2.76", "H -1.24 -2.76 1.24", "H 0.15 -3.83 1.29", "O 1.26 -0.97 0.77", "H 1.78 -1.60 0.24"], "nearest_atoms_of_the_slab": ["H 0.00 0.00 0.00", "H 2.32 0.38 0.27", "O 3.02 -2.69 -0.50", "H 3.91 -2.48 -0.20", "O -0.64 0.50 -0.54", "O 3.00 1.00 -0.05", "O 0.02 -1.51 -2.13", "O -1.15 -3.86 -1.56", "Si 2.90 -3.30 -2.02", "O 1.36 -3.70 -2.28", "O -2.76 -5.57 -0.21", "Si -0.83 -0.14 -2.03", "Si -0.11 -3.07 -2.51", "O 3.44 -2.21 -3.08", "Si -2.42 -4.86 -1.64", "O 3.23 0.42 -2.69", "Si 3.04 1.57 -1.55", "H -0.64 3.12 -0.03"]}}, "orbital_levels_from_the_vacuum_eV": {"about": "A thin slab's edges differ from a thick crystal's, and may be those of either face. An empty level within 1.2 eV of the vacuum is left out.", "r²SCAN+rVV10": {"clean_slab_over_the_whole_zone": {"highest_filled": -8.31, "lowest_empty": -1.59}, "free_adsorbate": {"highest_filled": -6.87}, "with_the_adsorbate_on_the_mesh": {"highest_filled": -7.32, "lowest_empty": -1.25, "shares_of_those_on_the_adsorbate": [0.96, 0.08]}}, "HSE06": {"clean_slab_over_the_whole_zone": {"highest_filled": -9.17, "lowest_empty": -1.4}, "free_adsorbate": {"highest_filled": -7.61}, "with_the_adsorbate_on_the_mesh": {"highest_filled": -8.0, "shares_of_those_on_the_adsorbate": [0.97]}}}, "runs_below": "They are those on the slab with its adsorbate, and any that ran out of memory. The references' had like inputs, and are left out with their warnings. The first steps were stopped after six on purpose, which the DFT code can call a failure.", "run_times": ["relaxations with a learned potential, and not DFT (127 atoms): 38 s on one shared H100.", "search for poses with the learned potential PET-MAD-S 1.6.0 and D3 (127 atoms): 1,877 s on 16 vCPUs (AMD EPYC).", "r²SCAN+rVV10 first steps from several poses in the DFT code, 3 runs (127 atoms): 185 to 325 s each on 8 vCPUs (AMD EPYC).", "r²SCAN+rVV10 relaxation, 5 runs (127 atoms): 36 to 346 s each on 8 vCPUs (AMD EPYC).", "r²SCAN+rVV10 single point, 3 runs (127 atoms): 113 to 204 s each on 8 vCPUs (AMD EPYC).", "rev-vdW-DF2 and RPBE single points (127 atoms): 38 s on 8 vCPUs (AMD EPYC).", "HSE06 single point (127 atoms): 17 s on one H200.", "ωB97M-V single point (127 atoms): 30 s on one H200."]}